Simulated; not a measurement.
{"material": "amorphous SiO₂/largely crystalline HfO₂ with an oxide layer of 50% Be and 50% Tm", "family": "dipole layers between amorphous silica and largely crystalline hafnia", "design": {"dopant": "Be", "codopant": "Tm", "share": 50}, "added_cations_1e14_per_cm2": {"Be": 3.63, "Tm": 3.63}, "method": "Learned potentials made this structure. NEP89 quenched the two films, and PET-MAD relaxed them, and then, with every mass set to 25 u, melted the middle of the stack at 5000 K, held it at 3200 K for 4.5 ps, cooled it to 1400 K in 9 ps and then to 100 K, and relaxed it. r²SCAN in our DFT code at 500 eV (PAW, Γ point, dipole correction) then relaxed it for up to 12 steps, towards 0.12 eV/Å. Atoms tagged 0 stayed where the potentials put them, and those tagged 2 moved as one body. The undoped stacks' and crystalline oxides' values were calculated beforehand in our DFT code, with the same PAW files. A threshold shift is the vacuum step of a blank, which is the same stack with a layer of HfO₂, less this stack's. The learned potential is poor for open 4f shells, so it melted Lu in place of Tm, and only the DFT relaxation tells the two apart. There Tm is trivalent, with its 4f electrons held in the core, so their levels are left out of the gap.", "check_against_measurements": "This method missed its check: for six elements, differences between mean shifts were 0.32 V off, where 0.25 was allowed and predicting no change gives 0.44. That supports a large change's direction, and not its size. The other quantities are unchecked. No measured shift was compared for Be. No measured shift was compared for Tm.", "limits": "There is no silicon channel, gate metal or fixed charge, and the layer was put at the interface by hand. The potentials have no explicit long-range electrostatics. PET-MAD's energies favour large dipoles more than r²SCAN's do, so it probably exaggerates differences between layers. The slab's free faces can set its gap. The melt's height is fixed by an assumed volume for each oxide, which the added thickness mostly repeats.", "note": "This is one small glass. Its step scatters from glass to glass by 0.6 to 1.2 V, depending on the layer, so only the mean of many is a prediction. A state's shares are as our DFT code divides it among the atoms, and another division would give other shares.", "caution": "Some of these results are doubtful; see the notes after them.", "zero_of_the_shifts": "The blank only adds HfO₂ to HfO₂, which should shift nothing, yet its vacuum step lies 0.26 ± 0.05 V from that of the stack with no layer, for an unknown cause. So the zero of these shifts is unsure by about that much, and those from the blank were mostly more negative than the measured ones. This layer's mean shift is negative from the blank and positive from the stack with no layer, so the calculation doesn't show which way it moves a threshold.", "threshold_shift_of_all_cells_V": {"mean": -0.06, "standard_error": 0.083, "cells": 127, "mean_from_the_stack_with_no_layer": 0.203}, "r2SCAN": {"vacuum_step_hafnia_less_silica_eV": -0.367, "slab_gap_eV": 3.839, "highest_filled_state_shares": {"O": 0.95, "Si": 0.01, "Hf": 0.02, "Tm": 0.01, "Be": 0.02}, "lowest_empty_state_shares": {"O": 0.6, "Si": 0.33, "Hf": 0.01, "Tm": 0.04, "Be": 0.01}, "threshold_shift_V": -0.517, "largest_force_left_eV_per_angstrom": 0.077, "dopants": {"Be": {"effective_coordination_number": 3.53, "oxygen_bond_angstrom": 1.594, "share_of_its_oxygens_on_Si": 0.29, "share_of_its_oxygens_on_Hf": 0.71}, "Tm": {"effective_coordination_number": 4.15, "oxygen_bond_angstrom": 2.135, "share_of_its_oxygens_on_Si": 0.62, "share_of_its_oxygens_on_Hf": 0.38}}, "Si_O_Si_bridges": 40, "oxygens_on_one_Si": 15, "O_O_bonds": 0}, "structure_from_the_learned_potentials": {"cell_angstrom": [10.5, 10.5, 28.0], "elements": "O Si O O O O Si O O O Si O O Si O O Si Si Si O O Si O O O Si Si O Si O O O Si O O Si Si O O Si O Si O Si O O O O Si Si O O Si O O Si O O Si O O O O O O O Si O O O Si O O O Hf O O O O O Hf O O Hf O O Hf O O O Hf O O O Hf O O O Hf O Hf O O O O O O O O O O O Hf O O Hf Hf Hf O O Hf O O Hf Hf Hf Hf Hf Hf Hf O O O Hf Hf Hf O O O O O O Hf O Tm O O Tm Be Tm O O O O Be O O Be O Be O Tm", "tags": "010010001011001101110100101100110100100110001000000100100001011101101111112212221112112212212112212111222112122222112122222121222111111121111212111111111111111111", "positions_angstrom": [[7.891, 5.193, 6.189], [9.319, 1.75, 10.264], [6.822, 0.282, 7.919], [1.609, 0.13, 7.869], [1.937, 1.531, 10.121], [0.536, 1.276, 5.748], [8.693, 3.921, 6.853], [8.406, 7.182, 7.89], [0.701, 0.009, 14.283], [0.491, 7.145, 7.782], [8.842, 4.614, 9.982], [7.804, 1.75, 9.728], [2.058, 3.404, 5.239], [9.74, 7.282, 8.829], [9.579, 6.078, 9.946], [7.162, 8.906, 9.695], [4.563, 2.6, 8.127], [1.503, 9.346, 13.556], [7.495, 0.374, 15.671], [7.333, 4.674, 10.546], [5.439, 8.671, 7.622], [9.928, 9.321, 11.204], [3.94, 5.146, 5.1], [1.858, 6.798, 5.51], [1.486, 7.801, 14.288], [4.308, 0.776, 5.799], [5.967, 5.469, 10.954], [0.677, 5.581, 12.045], [6.03, 9.64, 8.772], [7.02, 7.79, 5.716], [1.908, 6.726, 16.677], [6.284, 9.289, 12.315], [7.302, 1.797, 8.185], [10.016, 8.65, 9.704], [4.41, 7.724, 5.354], [0.564, 7.515, 6.186], [7.105, 8.428, 11.22], [9.622, 7.086, 5.558], [4.414, 2.258, 5.05], [3.076, 2.476, 10.838], [0.735, 9.034, 12.097], [1.221, 1.483, 8.672], [6.127, 2.892, 8.225], [3.434, 6.524, 5.836], [5.051, 4.834, 12.057], [3.928, 3.719, 7.173], [5.436, 10.142, 5.442], [4.317, 1.161, 7.39], [8.194, 6.815, 6.31], [3.628, 3.622, 5.584], [8.135, 2.38, 6.901], [2.869, 10.21, 16.204], [0.884, 2.815, 6.168], [3.536, 6.479, 7.446], [10.142, 1.465, 8.908], [1.424, 10.497, 6.247], [8.848, 4.271, 8.414], [2.868, 0.084, 5.511], [5.616, 8.594, 6.005], [9.587, 3.317, 10.736], [0.703, 9.109, 5.929], [6.538, 6.937, 11.372], [4.007, 1.728, 11.892], [4.857, 10.066, 9.769], [10.112, 3.799, 6.08], [3.938, 2.956, 9.548], [3.641, 5.791, 8.885], [1.507, 2.741, 7.684], [5.094, 5.735, 9.509], [8.625, 8.538, 11.87], [2.622, 6.88, 15.224], [2.375, 5.596, 9.757], [3.064, 9.759, 13.29], [6.046, 3.34, 18.183], [10.14, 0.679, 21.42], [8.393, 10.063, 21.134], [10.257, 0.99, 19.311], [6.641, 9.741, 22.945], [8.391, 7.339, 20.941], [8.388, 2.09, 20.934], [9.662, 4.603, 16.819], [0.474, 8.759, 18.049], [10.095, 6.353, 19.332], [4.89, 8.593, 22.523], [7.76, 1.947, 15.525], [7.724, 0.21, 17.336], [1.389, 8.595, 22.526], [1.389, 4.816, 21.136], [5.058, 10.089, 18.173], [4.889, 10.064, 21.131], [8.389, 3.34, 22.52], [4.757, 1.809, 16.702], [8.39, 4.814, 21.134], [2.855, 8.65, 18.862], [4.811, 1.707, 18.673], [3.141, 2.048, 22.89], [3.144, 7.299, 22.898], [8.832, 3.243, 17.921], [6.64, 5.928, 21.425], [3.233, 6.052, 19.307], [1.575, 2.739, 18.834], [6.983, 8.649, 18.889], [4.887, 4.816, 21.135], [6.636, 7.3, 22.893], [6.639, 2.048, 22.888], [0.81, 4.337, 18.008], [4.111, 7.34, 15.109], [4.886, 7.34, 20.938], [5.022, 7.005, 17.558], [4.887, 2.09, 20.934], [10.136, 2.047, 22.893], [1.389, 10.065, 21.133], [3.139, 0.679, 21.419], [1.386, 7.342, 20.944], [6.009, 10.39, 15.104], [8.487, 1.594, 18.762], [8.391, 8.592, 22.524], [1.847, 10.155, 17.87], [3.138, 9.741, 22.946], [1.386, 2.092, 20.936], [4.888, 3.34, 22.52], [10.141, 9.739, 22.949], [10.137, 7.297, 22.902], [1.436, 7.077, 18.61], [10.139, 5.93, 21.428], [6.296, 3.317, 15.976], [1.388, 3.343, 22.522], [6.641, 0.677, 21.418], [3.138, 5.931, 21.427], [4.125, 0.83, 15.133], [3.466, 3.396, 18.698], [2.368, 5.463, 14.393], [6.655, 0.902, 19.389], [8.203, 7.075, 18.813], [4.834, 5.032, 18.305], [4.81, 8.268, 18.975], [6.639, 4.489, 22.948], [6.652, 5.9, 19.288], [0.023, 4.11, 15.027], [8.543, 9.895, 14.974], [4.988, 4.935, 16.294], [10.139, 4.488, 22.95], [0.322, 5.84, 13.878], [3.138, 4.489, 22.95], [7.571, 8.376, 14.086], [2.416, 3.713, 11.625], [9.044, 6.683, 14.307], [3.766, 3.885, 13.518], [5.261, 6.703, 15.957], [4.456, 10.212, 11.786], [6.69, 7.07, 15.415], [1.185, 1.618, 17.208], [9.613, 0.454, 11.213], [2.696, 2.194, 14.501], [6.641, 10.061, 18.308], [5.265, 2.7, 14.387], [7.815, 4.611, 15.731], [7.953, 6.182, 15.546], [8.848, 6.451, 17.015], [1.74, 5.03, 11.119], [2.914, 0.916, 19.232], [0.79, 1.887, 15.134]]}, "structure_after_r2SCAN": {"cell_angstrom": [10.5, 10.5, 28.0], "elements": "O Si O O O O Si O O O Si O O Si O O Si Si Si O O Si O O O Si Si O Si O O O Si O O Si Si O O Si O Si O Si O O O O Si Si O O Si O O Si O O Si O O O O O O O Si O O O Si O O O Hf O O O O O Hf O O Hf O O Hf O O O Hf O O O Hf O O O Hf O Hf O O O O O O O O O O O Hf O O Hf Hf Hf O O Hf O O Hf Hf Hf Hf Hf Hf Hf O O O Hf Hf Hf O O O O O O Hf O Tm O O Tm Be Tm O O O O Be O O Be O Be O Tm", "tags": "010010001011001101110100101100110100100110001000000100100001011101101111112212221112112212212112212111222112122222112122222121222111111121111212111111111111111111", "positions_angstrom": [[7.891, 5.193, 6.189], [9.32, 1.772, 10.252], [6.822, 0.282, 7.919], [1.609, 0.13, 7.869], [1.938, 1.557, 10.119], [0.536, 1.276, 5.748], [8.693, 3.921, 6.853], [8.406, 7.182, 7.89], [0.724, 0.206, 14.127], [0.491, 7.145, 7.782], [8.85, 4.623, 9.98], [7.803, 1.769, 9.724], [2.058, 3.404, 5.239], [9.74, 7.282, 8.829], [9.588, 6.085, 9.938], [7.186, 8.92, 9.672], [4.563, 2.6, 8.127], [1.541, 9.524, 13.464], [7.518, 0.659, 15.585], [7.34, 4.684, 10.528], [5.439, 8.671, 7.622], [9.976, 9.356, 11.147], [3.94, 5.146, 5.1], [1.858, 6.798, 5.51], [1.537, 8.015, 14.233], [4.308, 0.776, 5.799], [6.001, 5.528, 10.902], [0.708, 5.704, 12.032], [6.03, 9.64, 8.772], [7.02, 7.79, 5.716], [1.97, 6.997, 16.61], [6.394, 9.338, 12.294], [7.302, 1.797, 8.185], [10.032, 8.674, 9.653], [4.41, 7.724, 5.354], [0.564, 7.515, 6.186], [7.173, 8.45, 11.2], [9.622, 7.086, 5.558], [4.414, 2.258, 5.05], [3.061, 2.537, 10.83], [0.81, 9.122, 12.005], [1.221, 1.483, 8.672], [6.127, 2.892, 8.225], [3.434, 6.524, 5.836], [5.024, 4.934, 11.965], [3.928, 3.719, 7.173], [5.436, 10.142, 5.442], [4.317, 1.161, 7.39], [8.194, 6.815, 6.31], [3.628, 3.622, 5.584], [8.135, 2.38, 6.901], [2.78, 10.599, 16.209], [0.884, 2.815, 6.168], [3.536, 6.479, 7.446], [10.139, 1.484, 8.891], [1.424, 10.497, 6.247], [8.848, 4.271, 8.414], [2.868, 0.084, 5.511], [5.616, 8.594, 6.005], [9.593, 3.331, 10.733], [0.703, 9.109, 5.929], [6.602, 6.969, 11.346], [4.036, 1.85, 11.88], [4.878, 10.094, 9.778], [10.112, 3.799, 6.08], [3.919, 2.992, 9.527], [3.672, 5.861, 8.905], [1.507, 2.741, 7.684], [5.154, 5.818, 9.456], [8.702, 8.551, 11.826], [2.699, 7.137, 15.17], [2.416, 5.718, 9.795], [3.099, 9.909, 13.22], [6.151, 3.656, 18.119], [10.244, 1.019, 21.35], [8.496, 10.403, 21.063], [10.372, 1.174, 19.226], [6.744, 10.081, 22.875], [8.495, 7.68, 20.871], [8.491, 2.43, 20.864], [9.76, 4.874, 16.79], [0.49, 9.036, 17.99], [10.178, 6.689, 19.286], [4.993, 8.934, 22.452], [7.79, 2.226, 15.413], [7.764, 0.516, 17.249], [1.492, 8.935, 22.456], [1.492, 5.157, 21.066], [5.119, 10.432, 18.091], [4.993, 10.404, 21.061], [8.492, 3.681, 22.45], [4.803, 2.146, 16.662], [8.494, 5.155, 21.064], [2.898, 9.001, 18.779], [4.899, 2.03, 18.629], [3.244, 2.388, 22.819], [3.248, 7.64, 22.828], [9.004, 3.441, 17.848], [6.743, 6.268, 21.355], [3.352, 6.415, 19.24], [1.699, 3.138, 18.782], [7.04, 8.987, 18.836], [4.991, 5.156, 21.064], [6.74, 7.64, 22.823], [6.742, 2.389, 22.818], [0.915, 4.754, 18.014], [4.179, 7.632, 15.048], [4.989, 7.681, 20.868], [5.102, 7.351, 17.488], [4.991, 2.43, 20.864], [10.24, 2.387, 22.822], [1.492, 10.405, 21.063], [3.243, 1.019, 21.349], [1.49, 7.683, 20.873], [6.026, 10.683, 15.031], [8.602, 1.823, 18.702], [8.494, 8.933, 22.454], [1.794, 10.51, 17.919], [3.242, 10.081, 22.876], [1.49, 2.432, 20.866], [4.992, 3.681, 22.45], [10.245, 10.08, 22.879], [10.24, 7.638, 22.832], [1.512, 7.377, 18.541], [10.242, 6.271, 21.358], [6.356, 3.608, 15.929], [1.491, 3.683, 22.452], [6.745, 1.018, 21.348], [3.242, 6.271, 21.356], [4.149, 1.111, 15.164], [3.579, 3.755, 18.635], [2.464, 5.712, 14.351], [6.745, 1.214, 19.32], [8.305, 7.439, 18.75], [4.958, 5.369, 18.253], [4.861, 8.608, 18.901], [6.742, 4.829, 22.877], [6.77, 6.235, 19.215], [0.131, 4.338, 15.022], [8.588, 10.187, 14.913], [5.075, 5.247, 16.25], [10.242, 4.828, 22.88], [0.412, 6.04, 13.86], [3.241, 4.829, 22.879], [7.714, 8.574, 14.05], [2.381, 3.782, 11.579], [9.151, 6.886, 14.311], [3.76, 4.07, 13.476], [5.335, 6.998, 15.911], [4.58, 10.344, 11.831], [6.78, 7.308, 15.379], [1.227, 2.021, 17.189], [9.608, 0.468, 11.176], [2.713, 2.401, 14.436], [6.69, 10.392, 18.252], [5.294, 2.982, 14.352], [7.91, 4.862, 15.71], [8.041, 6.421, 15.54], [8.926, 6.711, 16.985], [1.752, 5.123, 11.11], [2.998, 1.274, 19.18], [0.815, 2.067, 15.089]]}, "notes_on_the_results": {"known_limit": "Where our DFT code holds a lanthanide's 4f shell in the core, it uses pslibrary's PAW files with an added f projector. That projector was set by agreement with VASP, so a repeat in VASP isn't wholly independent. "}, "run_times": ["melt and quench of 2 cells with the learned potential PET-MAD, 64 runs (162 atoms): 2,083 to 5,245 s each on 4 vCPUs (AMD EPYC, Intel Xeon).", "r²SCAN relaxation in our DFT code, 128 runs (162 atoms): 116 to 1,040 s each on 16 vCPUs (AMD EPYC, Intel Xeon).", "HSE06 single point in our DFT code, 4 runs (162 atoms): 441 to 1,067 s each on 16 vCPUs (AMD EPYC, Intel Xeon)."]}